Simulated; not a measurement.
{"formula": "Ca(HSeO4)2·H2O", "space_group": "P2_1/c", "property": "electric field gradients and quadrupole couplings", "method": {"name": "r²SCAN+rVV10", "program": "dft", "known_error": "In our tests on 74 crystals, 83 quadrupole couplings of various elements lay typically 10% from the measured ones, and within 25% four times in five, though small ones can be far off."}, "notes": ["The gradients are for atoms at rest. Vzz is the tensor's principal value of largest size. A coupling is the size of eQVzz/h, for the isotope's tabulated quadrupole moment Q (Stone, IAEA, INDC(NDS)-0833, 2021). A site's number counts its element's sites in the structure's order.", "Our tests had no ²H. Where water or a CH₃, NH₃ or NH₄ group turns, a measured coupling is an average, and can be far smaller.", "The remaining notes are on the crystal's structure and ground state.", "The gap in r²SCAN+rVV10 is typically 20 to 30% too narrow, by our tests."], "caution": "Some of these results are doubtful; see the notes after them.", "values": {"sites": {"Ca": {"Vzz_1e21_V_per_m2": -1.76, "asymmetry": 0.61, "isotope": "43Ca", "quadrupole_coupling_size_MHz": 1.74, "highest_NQR_line_MHz": 0.358}, "H1": {"Vzz_1e21_V_per_m2": 3.65, "asymmetry": 0.12, "isotope": "2H", "quadrupole_coupling_size_MHz": 0.252, "highest_NQR_line_MHz": 0.197}, "H2": {"Vzz_1e21_V_per_m2": 3.56, "asymmetry": 0.12, "isotope": "2H", "quadrupole_coupling_size_MHz": 0.246, "highest_NQR_line_MHz": 0.192}, "H3": {"Vzz_1e21_V_per_m2": 2.73, "asymmetry": 0.17, "isotope": "2H", "quadrupole_coupling_size_MHz": 0.189, "highest_NQR_line_MHz": 0.15}, "H4": {"Vzz_1e21_V_per_m2": 2.37, "asymmetry": 0.19, "isotope": "2H", "quadrupole_coupling_size_MHz": 0.164, "highest_NQR_line_MHz": 0.131}, "Se1": {"Vzz_1e21_V_per_m2": 7.89, "asymmetry": 0.78}, "Se2": {"Vzz_1e21_V_per_m2": 7.87, "asymmetry": 0.38}, "O1": {"Vzz_1e21_V_per_m2": 17.9, "asymmetry": 0.16, "Vzz_axis": "towards a neighbouring Se", "isotope": "17O", "quadrupole_coupling_size_MHz": 11.1, "highest_NQR_line_MHz": 3.3}, "O2": {"Vzz_1e21_V_per_m2": 17.8, "asymmetry": 0.18, "Vzz_axis": "towards a neighbouring Se", "isotope": "17O", "quadrupole_coupling_size_MHz": 11.0, "highest_NQR_line_MHz": 3.28}, "O3": {"Vzz_1e21_V_per_m2": 17.2, "asymmetry": 0.1, "Vzz_axis": "towards a neighbouring Se", "isotope": "17O", "quadrupole_coupling_size_MHz": 10.7, "highest_NQR_line_MHz": 3.19}, "O4": {"Vzz_1e21_V_per_m2": -13.1, "asymmetry": 0.8, "Vzz_axis": "at 89° to the line to its nearest atom, an H", "isotope": "17O", "quadrupole_coupling_size_MHz": 8.09, "highest_NQR_line_MHz": 2.21}, "O5": {"Vzz_1e21_V_per_m2": 15.7, "asymmetry": 0.99, "isotope": "17O", "quadrupole_coupling_size_MHz": 9.73, "highest_NQR_line_MHz": 2.58}, "O6": {"Vzz_1e21_V_per_m2": 17.1, "asymmetry": 0.24, "Vzz_axis": "towards a neighbouring Se", "isotope": "17O", "quadrupole_coupling_size_MHz": 10.6, "highest_NQR_line_MHz": 3.14}, "O7": {"Vzz_1e21_V_per_m2": 15.3, "asymmetry": 0.91, "Vzz_axis": "at 56° to the line to its nearest atom, an H", "isotope": "17O", "quadrupole_coupling_size_MHz": 9.49, "highest_NQR_line_MHz": 2.55}, "O8": {"Vzz_1e21_V_per_m2": 18.3, "asymmetry": 0.08, "Vzz_axis": "towards a neighbouring Se", "isotope": "17O", "quadrupole_coupling_size_MHz": 11.4, "highest_NQR_line_MHz": 3.4}, "O9": {"Vzz_1e21_V_per_m2": 17.9, "asymmetry": 0.04, "Vzz_axis": "towards a neighbouring Se", "isotope": "17O", "quadrupole_coupling_size_MHz": 11.1, "highest_NQR_line_MHz": 3.32}}}, "structure": {"cell": {"a": 5.743, "b": 14.903, "c": 8.072, "beta": 92}, "sites": [["Ca", "4e", 0.2221, 0.1038, 0.0766], ["H", "4e", 0.1471, 0.2003, 0.5001], ["H", "4e", 0.1627, 0.205, 0.6919], ["H", "4e", 0.2586, 0.5086, -0.0361], ["H", "4e", 0.4861, 0.7043, 0.9083], ["Se", "4e", 0.239, 0.5765, 0.2193], ["Se", "4e", 0.2787, 0.6324, 0.7089], ["O", "4e", 0.0041, 0.6358, 0.1824], ["O", "4e", 0.0235, 0.665, 0.6385], ["O", "4e", 0.2041, 0.5259, 0.3972], ["O", "4e", 0.2348, 0.2281, 0.5925], ["O", "4e", 0.2462, 0.0119, 0.5818], ["O", "4e", 0.2743, 0.5258, 0.7596], ["O", "4e", 0.3146, 0.6888, 0.8928], ["O", "4e", 0.4783, 0.6338, 0.2164], ["O", "4e", 0.4962, 0.6589, 0.5971]], "relaxed_in": "r²SCAN+rVV10", "starting_structure": "a measured one from the Crystallography Open Database"}, "ground_state": {"method": "r²SCAN+rVV10", "program": "dft", "energy_above_hull_meV_per_atom": 1, "magnetic_order": "none"}, "notes_on_the_results": {"notes": ["By Löwdin's projections, O1's p orbital along the axis of Vzz holds 1.36 electrons, and the two across it 1.80 each on average; O8's p orbital along the axis of Vzz holds 1.35 electrons, and the two across it 1.79 each on average; O9's p orbital along the axis of Vzz holds 1.36 electrons, and the two across it 1.80 each on average. These counts move charge from anions to cations, so they compare only between sites with like neighbours, and to about 0.03 electron. In our tests such counts followed large changes of a gradient, but not always those of about 10%.", "Where the asymmetry is near 1, Vzz's sign and axis say little."]}, "run_times": {"this_property": ["r²SCAN+rVV10 single point with electric field gradients (64 atoms, 60 k-points): 31 s on 16 vCPUs (AMD EPYC).", "r²SCAN+rVV10 single point (64 atoms, 60 k-points): 61 s on 16 vCPUs (AMD EPYC).", "Together these used 25 vCPU-minutes."]}}